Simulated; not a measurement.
{"formula": "CdSe", "space_group": "P6_3mc", "property": "point defect", "of": {"defect": "Li on Cd's site", "site": ["Cd", "2b", "1/3", "2/3", 0.2501]}, "method": {"name": "r²SCAN+rVV10 supercell at one k-point, searched from several starting structures in PBEsol, corrected for its size, and set against HSE06's band edges", "program": "VASP 6.6.1, with our DFT code for the band edges and the permittivity, and pydefect 0.10.1 for the correction", "known_error": "Twenty-four acceptors' levels were 0.26 eV from measured ones on average, and mostly too deep, and localised holes were up to 0.8 eV too deep; formation energies were 0.5 eV off for Schottky and Frenkel pairs, nearly all in halides, and a like calculation of neutral oxygen vacancies was 0.8 eV off."}, "notes": ["Only the nearest neighbours are listed, so longer bonds may be left out.", "The remaining notes are on the crystal's structure and ground state.", "A crystal with this formula and space group has been made, but this one began from another, predicted structure, and needn't have the same arrangement of atoms."], "caution": "Some of these results are doubtful; see the notes after them.", "structure": {"cell": {"a": 4.316, "c": 14.081}, "sites": [["Cd", "2a", 0, 0, 0], ["Cd", "2b", "1/3", "2/3", 0.2501], ["Se", "2a", 0, 0, 0.1877], ["Se", "2b", "1/3", "2/3", 0.4379]], "relaxed_in": "r²SCAN+rVV10", "starting_structure": "a calculated one from the Open Quantum Materials Database"}, "values": {"host_band_gap_eV": 1.55, "stable_charges": [0, -1], "further_charges_may_be_stable": true, "transition_levels": [{"charges": "0/-1", "above_valence_band_eV": 0.13, "below_conduction_band_eV": 1.43}], "formation_energy_with_fermi_level_at_valence_band_top_eV": {"+1": 1.21, "0": 1.04, "-1": 1.17}, "formation_energy_with_fermi_level_in_mid_gap_eV": 0.39, "growth_for_these_energies": {"favours_the_defect": "most", "chemical_potentials_from_elements_at_0_K_eV": {"Li": -2.13, "Cd": -1.45}, "in_equilibrium_with": ["elemental Se", "solid Li₂Se from the Materials Project"]}, "unpaired_electrons": {"0": 1, "-1": 0}}, "ground_state": {"method": "r²SCAN+rVV10", "program": "our DFT code", "energy_above_hull_meV_per_atom": 0, "magnetic_order": "none"}, "notes_on_the_results": {"notes": ["Charges from +1 to −1 were calculated, in a supercell of 56 atoms whose images lie 11.4 Å apart. There, at one mean-value k-point, away from Γ, VASP relaxed nine defect structures with PBEsol, and then, with r²SCAN+rVV10, the best at each charge that the defect held. A relaxation stops, often at its first step in the second functional, once it is predicted to gain under 4 meV more in the first or 8 meV in the second, and that gain is counted. One that runs out of steps may have up to 50 meV left. The size correction (after Kumagai and Oba) uses a static permittivity of 9.7 to 9.9 by axis. Of two sites it is on the one that is lowest at a charge of −1, by 0.00 eV in PBEsol. Its other charges were started only there, and on another site its levels may differ.", "Aligned by the mean electrostatic potential, HSE06's valence-band top lies 0.27 eV below r²SCAN+rVV10's, and its conduction-band bottom 0.24 eV above r²SCAN+rVV10's, whose gap is 1.04 eV with the supercell's settings. Unless it is said below, a deep level stays put while those edges move, so its depth changes by that edge's shift.", "At the level (0/−1) the hole is localised on a single Se (one with 3 Cd and 1 Li neighbours), though it is at the point of spreading. Its energy is taken from the orbital that it empties, in the distorted cell with that orbital filled, since r²SCAN would spread it out, and moves with the valence-band top from r²SCAN to HSE06. In our tests holes that spread this far over their neighbours came out 0.2 to 0.3 eV too deep in a cell of the usual size. So this acceptor may really be shallow. It isn't known whether the defect can turn positive, since no starting structure put a second hole into the first one's distortion.", "At a charge of −1, it has 4 Se at 2.54 Å, where Cd had 4 Se at 2.64 Å. At a charge of 0 the defect has the localised hole. 36% of its orbital is on one Se, with 16% in all on two more Se, up to 4.3 Å away. The first Se's bond to Li, of 2.54 Å, lengthens by 0.24 Å, and its 3 bonds to Cd, of 2.61 Å, lengthen by between 0.13 and 0.17 Å.", "At a charge of +1 it or the atoms near it can rearrange, but the best such structure that was found misses being stable by 0.16 eV where it comes nearest: it has 4 Se at 2.39 to 2.55 Å, where Cd had 4 Se at 2.64 Å, and lies 0.5 Å off the site, and 2 Se atoms have moved 0.9 to 1.0 Å off their sites.", "These further numbers aren't settled. The distortion that traps the hole costs 0.46 eV, so that its light would peak at 0.97 eV.", "With the Fermi level less than 0.38 eV below the conduction-band bottom its energy is below zero, so it would form until it had pushed the Fermi level back.", "The remaining notes are on the crystal's structure and ground state.", "At its size, the gap in r²SCAN+rVV10 is typically 20 to 40% too narrow, by our tests, and can be under half the real one."]}, "run_times": {"this_property": ["Our DFT code, r²SCAN single point, 2 runs (8 atoms): 8 s (54 k-points) and 14 s (243 k-points) on 4 vCPUs (AMD EPYC).", "Our DFT code, r²SCAN single point with band energies, 3 runs (8 atoms): from 9 s (54 k-points, bands at 3 k-points) to 13 s (54 k-points, bands at 46 k-points) on 4 vCPUs (AMD EPYC), summing to 34 s.", "Our DFT code, HSE06 single point (8 atoms, 98 k-points): 45 s on 16 vCPUs (AMD EPYC).", "Our DFT code, r²SCAN DFPT Γ-point phonons, permittivity and Born charges with their ground state (8 atoms, 147 k-points, 400-point k-mesh for the density and further k-points of its own for the field's response): 86 s on 16 vCPUs (AMD EPYC).", "pydefect, finite-size charge corrections, 12 runs: 2 to 3 s each on 4 vCPUs, summing to 25 s.", "Its runs, timed or not, include those on the perfect crystal, and any on an element, but not those behind its hull of competing phases."]}}